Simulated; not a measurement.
{"formula": "Sr2CuTaS5", "space_group": "Cmc2_1", "property": "Bader charges", "method": {"name": "r²SCAN, with Bader's analysis of the density", "program": "our DFT code", "known_error": "In our tests on over 100 crystals, our DFT code's and VASP's mean charges of an element differed by 0.01 e in the median, and by about 0.3 e at most, in perchlorates, where our DFT code's match a calculation with all the electrons."}, "notes": ["Sites are numbered by element in the order of the structure's list, and are given only where an element's atoms differ by 0.05 e or more.", "A Bader charge is not an oxidation state: in a salt it's usually smaller, and in an alloy it also counts how the atoms share the space.", "Our own script averages the atoms' charges, and gives any maximum of the density on a bond between two like atoms of a non-metal or metalloid to those atoms.", "Electrons between the atoms, as in an electride, count as an atom's unless the density has a maximum there.", "The values leave out spin–orbit coupling.", "The remaining notes are on the crystal's structure and ground state.", "r²SCAN puts Cu's and Ag's filled d levels too high, so such a compound's gap is typically 0.6 to 1.1 eV too narrow, and can close."], "values": {"mean_charges_e": {"Sr": 1.53, "Cu": 0.52, "Ta": 2.15, "S": -1.15}, "charges_of_unlike_sites_e": {"S1": -0.91, "S2": -1.16, "S3": -1.12, "S4": -1.28, "S5": -1.25}, "mean_basin_volumes_Å3": {"Sr": 18.2, "Cu": 12.8, "Ta": 12.5, "S": 26.8}}, "structure": {"cell": {"a": 3.775, "b": 17.23, "c": 12.03}, "sites": [["Sr", "4a", 0, 0.1108, 0], ["Sr", "4a", 0, 0.1203, 0.3654], ["Cu", "4a", 0, 0.4236, 0.2463], ["Ta", "4a", 0, 0.1972, 0.6686], ["S", "4a", 0, 0.0621, 0.6393], ["S", "4a", 0, 0.2885, 0.0295], ["S", "4a", 0, 0.2984, 0.3109], ["S", "4a", 0, 0.3429, 0.6774], ["S", "4a", 0, 0.4969, 0.4021]], "relaxed_in": "r²SCAN", "starting_structure": "a calculated one from the Alexandria database"}, "ground_state": {"method": "r²SCAN", "program": "our DFT code", "energy_above_hull_meV_per_atom": 69, "magnetic_order": "none"}, "run_times": {"this_property": ["Our DFT code, r²SCAN single point with Bader charges (18 atoms, 240 k-points): 31 s on 16 vCPUs (AMD EPYC)."]}}